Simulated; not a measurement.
{"formula": "BeS", "space_group": "F-43m", "property": "point defect", "of": {"defect": "Li on Be's site"}, "method": {"name": "r²SCAN supercell at one k-point, searched from several starting structures in PBEsol, corrected for its size, and set against HSE06's band edges", "program": "VASP 6.6.1, with our DFT code for the band edges and the permittivity, and pydefect 0.10.1 for the correction", "known_error": "Twenty-four acceptors' levels were 0.26 eV from measured ones on average, and mostly too deep, and localised holes were up to 0.8 eV too deep; formation energies were 0.5 eV off for Schottky and Frenkel pairs, nearly all in halides, and a like calculation of neutral oxygen vacancies was 0.8 eV off."}, "notes": ["The remaining notes are on the crystal's structure and ground state.", "The gap in r²SCAN is typically 20 to 30% too narrow, by our tests."], "caution": "Some of these results are doubtful; see the notes after them.", "values": {"host_band_gap_eV": 4.09, "stable_charges": [0, -1], "further_charges_may_be_stable": true, "transition_levels": [{"charges": "0/-1", "above_valence_band_eV": 0.94, "below_conduction_band_eV": 3.15}], "formation_energy_with_fermi_level_at_valence_band_top_eV": {"+1": 2.08, "0": 1.49, "-1": 2.43}, "formation_energy_with_fermi_level_in_mid_gap_eV": 0.38, "growth_for_these_energies": {"favours_the_defect": "most", "chemical_potentials_from_elements_at_0_K_eV": {"Li": -2.27, "Be": -2.44}, "in_equilibrium_with": ["elemental S", "solid Li₂S from the Materials Project"]}, "unpaired_electrons": {"0": 1, "-1": 0}}, "structure": {"cell": {"a": 4.869}, "sites": [["Be", "4a", 0, 0, 0], ["S", "4c", 0.25, 0.25, 0.25]], "relaxed_in": "r²SCAN", "starting_structure": "a measured one from the Crystallography Open Database"}, "ground_state": {"method": "r²SCAN", "program": "our DFT code", "energy_above_hull_meV_per_atom": 0, "magnetic_order": "none"}, "notes_on_the_results": {"notes": ["Charges from +3 to −1 were calculated, in a supercell of 54 atoms whose images lie 10.3 Å apart. There, at one mean-value k-point, away from Γ, VASP relaxed 14 defect structures with PBEsol, and then, with r²SCAN, the best at each charge that the defect held. A relaxation stops, often at its first step in the second functional, once it is predicted to gain under 4 meV more in the first or 8 meV in the second, and that gain is counted. One that runs out of steps may have up to 50 meV left. The size correction (after Kumagai and Oba) uses a static permittivity of 7.1.", "Aligned by the mean electrostatic potential, HSE06's valence-band top lies 0.45 eV below r²SCAN's, and its conduction-band bottom 0.04 eV above r²SCAN's, whose gap is 3.60 eV with the supercell's settings. Unless it is said below, a deep level stays put while those edges move, so its depth changes by that edge's shift.", "At the level (0/−1) the hole is localised on a single S (one with 3 Be and 1 Li neighbours), though it is at the point of spreading. Its energy is taken from the orbital that it empties, in the distorted cell with that orbital filled, since r²SCAN would spread it out, and moves with the valence-band top from r²SCAN to HSE06. In our tests holes that spread this far over their neighbours came out 0.2 to 0.3 eV too deep in a cell of the usual size. It isn't known whether the defect can turn positive, since no starting structure put a second hole into the first one's distortion.", "At a charge of −1, it has 4 S at 2.23 Å, where Be had 4 S at 2.11 Å. At a charge of 0 the defect has the localised hole. 42% of its orbital is on one S, with 25% in all on two more S nearby. The first S's 3 bonds to Be, of 2.05 Å, lengthen by 0.04 Å, and its bond to Li, of 2.22 Å, lengthens by 0.28 Å.", "At a charge of +1 it or the atoms near it can rearrange, but the best such structure that was found misses being stable by 0.59 eV where it comes nearest: it has 4 S at 2.14 to 2.27 Å, where Be had 4 S at 2.11 Å, and lies 0.5 Å off the site.", "The following capture's numbers are only for information, and aren't settled, since the carrier is loosely trapped, and in GaN such a one's emission came out 0.8 eV too low. At a charge of 0 the defect can capture an electron from the conduction-band bottom, which frees 3.15 eV. The atoms then move, by 1.1 amu^½ Å in mass-weighted distance, and give 0.49 eV to phonons, so the emission peaks at 2.65 eV. Of that relaxation, 0.14 eV is the correction for the cell's size, mostly for the ions' polarisation beyond it. The motion and its forces are only those within the cell. By the forces that set off that motion, the phonons' mean energy is 59 meV, and so the Huang–Rhys factor is 8.3. That makes the band 0.40 eV wide at half its height in the cold, and 0.45 eV at 300 K. The two states' parabolas cross 3.6 eV up, which is the classical barrier to capture without light. Any error in HSE06's gap passes into these energies.", "With the Fermi level less than 1.66 eV below the conduction-band bottom its energy is below zero, so it would form until it had pushed the Fermi level back.", "Only the nearest neighbours are listed, so longer bonds may be left out. HSE06 often makes so wide a gap too narrow, by a few tenths of an eV or, in the widest, by over 2 eV, so levels may lie further from one edge or both than is given, and one just inside the true gap may be missed. The edges' error also passes into the formation energies of charged states, and of those with a shallow or localised carrier."]}, "run_times": {"this_property": ["Our DFT code, r²SCAN single point (2 atoms, 7×7×7 k-mesh): 1 s on 4 vCPUs (Intel Xeon).", "Our DFT code, HSE06 single point with band energies (2 atoms, 6×6×6 k-mesh, bands at 2 k-points): 3 s on 16 vCPUs (AMD EPYC).", "Our DFT code, r²SCAN single point with band energies (2 atoms, 9×9×9 k-mesh, bands at 4 k-points): 2 s on 4 vCPUs (AMD EPYC).", "Our DFT code, r²SCAN DFPT Γ-point phonons, permittivity and Born charges with their ground state (2 atoms, 7×7×7 k-mesh, 8×8×8 k-mesh for the field's response in a reduced basis): 19 s on 4 vCPUs (AMD EPYC).", "pydefect, finite-size charge corrections, 19 runs: 2 to 3 s each on 4 vCPUs, summing to 43 s.", "Its runs, timed or not, include those on the perfect crystal, and any on an element, but not those behind its hull of competing phases."]}}